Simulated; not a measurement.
{"formula": "RbGd2CuTe4", "space_group": "Cmcm", "property": "relaxed structure and formation energy", "method": {"name": "r²SCAN+rVV10", "program": "dft"}, "notes": ["A learned potential took the relaxation's first steps, and DFT finished it. No distortion of lower symmetry was looked for, except any that an order of spins or orbitals brings, so the crystal may be unstable against one.", "The values with spin–orbit coupling rest on a further run, with no atom moved and the spins started along c. All the others leave it out.", "The hull is built from a list of measured and predicted phases of these elements, in the same method. Most of those were relaxed by a learned potential and then loosely by DFT, which in a few left the potential's cell as it was.", "In our tests the cohesive energies of 22 transition metals missed by 0.4 eV per atom on average, and a compound carries its elements' errors in proportion.", "A label such as Te1 counts that element's sites, in the structure's order.", "Our list of phases has no other structure of this formula, so none was compared.", "Without spin–orbit coupling, a narrow gap in r²SCAN+rVV10 of a compound of Sb, Te, Hg or Tl can be too wide as well as too narrow.", "With spin–orbit coupling a gap in r²SCAN+rVV10 is usually too narrow, so it needn't be nearer the real one than the gap without.", "r²SCAN+rVV10 can choose the wrong magnetic order, or give one to a crystal that really has none."], "structure": {"cell": {"a": 4.402, "b": 15.197, "c": 15.386}, "sites": [["Rb", "4c", 0, 0.1101, 0.25], ["Gd", "8f", 0, 0.3651, 0.0636], ["Cu", "4c", 0, 0.8385, 0.25], ["Te", "4a", 0, 0, 0], ["Te", "4c", 0, 0.4319, 0.25], ["Te", "8f", 0, 0.2659, 0.6136]], "relaxed_in": "r²SCAN+rVV10", "before_relaxation": {"source": "a calculated one, made by putting other elements into a structure from the Materials Project or the Crystallography Open Database and relaxing it with the learned potential PET-OMat", "space_group": "Cmcm", "cell": {"a": 4.469, "b": 15.336, "c": 15.622}, "sites": [["Rb", "4c", 0, 0.1111, 0.25], ["Gd", "8f", 0, 0.3661, 0.0636], ["Cu", "4c", 0, 0.838, 0.25], ["Te", "4a", 0, 0, 0], ["Te", "4c", 0, 0.4303, 0.25], ["Te", "8f", 0, 0.2637, 0.6114]]}}, "values": {"formation_energy_eV_per_atom": -1.349, "energy_above_hull_meV_per_atom": 0, "cohesive_energy_eV_per_atom": 4.29, "band_gap_eV": 0.78, "gap_is_direct": false, "least_direct_gap_eV": 1.02, "density_g_per_cm3": 6.28, "volume_Å3_per_atom": 32.17, "magnetic_order": "antiferromagnetic", "kind_of_order_is_decided_in_this_method": true, "net_moment_μB_per_formula_unit": 0.0, "formation_energy_with_spin_orbit_eV_per_atom": -1.342, "band_gap_with_spin_orbit_eV": 0.63, "dimensions_of_bonding": 3, "is_polar": false, "nearest_neighbours_Å": {"Cu–Te": 2.62, "Gd–Te": 3.04, "Rb–Te": 3.49}, "neighbours": {"Rb": "8 Te (2 at 3.49, 4 at 3.58 and 2 at 4.19 Å) and 3 Cu (2 at 4.11 and 1 at 4.13 Å) [1 more Te at 4.89 Å]", "Gd": "6 Te at 3.04 to 3.16 Å [GdTe₆ octahedron, angles 85 to 94°]", "Cu": "4 Te (2 at 2.62 and 2 at 2.63 Å) [CuTe₄ tetrahedron, angles 106 to 114°]", "Te1": "4 Gd at 3.16 Å and 2 Rb at 4.19 Å", "Te2": "2 Cu at 2.62 Å (114° apart), 2 Gd at 3.04 Å and 2 Rb at 3.49 Å", "Te3": "1 Cu at 2.63 Å, 3 Gd (2 at 3.07 and 1 at 3.12 Å) and 2 Rb at 3.58 Å"}, "shortest_distances_of_other_pairs_Å": {"Gd–Cu": 3.64}, "lowest_mixture_of_other_formulas": [{"formula": "RbGdTe2", "space_group": "R-3m", "share_of_atoms": 0.5, "formation_energy_eV_per_atom": -1.633, "structure_is_by_analogy": true}, {"formula": "Gd2Te3", "space_group": "Pnma", "share_of_atoms": 0.312, "formation_energy_eV_per_atom": -1.648, "structure_is_from": "the Materials Project"}, {"formula": "Cu7Te4", "space_group": "P-3m1", "share_of_atoms": 0.172, "formation_energy_eV_per_atom": -0.071, "structure_is_from": "OQMD"}, {"formula": "Cu", "share_of_atoms": 0.016}], "energy_above_that_mixture_meV_per_atom": -5}, "notes_on_the_results": {"notes": ["Through its 6 Te, Gd shares edges with 5 Gd and 2 Cu, and corners with 3 Gd (Gd–Te–Gd 141 to 180°) and 1 Cu. Through its 4 Te, Cu shares edges with 4 Gd, and corners with 2 Gd and 2 Cu (Cu–Te–Cu 114°). That count leaves out Rb.", "The formation energy is relative to bcc Rb, ferromagnetic hcp Gd, fcc Cu and trigonal Te.", "The relaxed crystal is itself among the listed phases, one from OQMD.", "The band gap is indirect, from Γ to the zone-boundary point k = (0, 1, 0). The least direct gap lies at a point near k = (0, 0.76, 0). Here k is in the reciprocal axes of the conventional cell."], "on_the_method": {"known_error": "On compounds with a large volume per atom in our tests, it missed measured formation enthalpies by 0.06 eV per atom and volumes by 1.7% on average. Its competing phases and elements may have used any of our builds. Put on one zero, their energies agreed within 0.13 meV per atom in nine of ten, but about one magnetic run in fifty ended in another state."}}, "run_times": {"relaxation_and_ground_state": ["The learned potential PET-OMat, first guess at the structure, which DFT may not use (16 atoms): 9 s on 4 vCPUs (Intel Xeon).", "r²SCAN+rVV10 single point, 3 runs (16 atoms, spin-polarised): from 74 s (24 k-points) to 2.4 min (96 k-points) on 4 vCPUs, summing to 4.8 min.", "r²SCAN+rVV10 single point, 15 runs (spin-polarised): from 16 s (16 atoms, 48 k-points, light settings) to 76 s (32 atoms, 24 k-points, light settings) on 16 vCPUs (Intel Xeon), summing to 11 min.", "r²SCAN+rVV10 relaxation (16 atoms, 48 k-points, spin-polarised, 5 steps): 62 s on 4 vCPUs (AMD EPYC 9R45).", "r²SCAN+rVV10 single point with band energies, 3 runs (16 atoms, spin-polarised): from 62 s (24 k-points, bands at 9 k-points) to 4.9 min (80 k-points, bands at 70 k-points) on 4 vCPUs (Intel Xeon), summing to 8.7 min.", "r²SCAN+rVV10 single point with band energies (16 atoms, 80 k-points, bands at 15 k-points, spin-polarised): 38 s on 16 vCPUs (AMD EPYC).", "r²SCAN+rVV10+SOC single point with band energies (16 atoms, 24 k-points, bands at 9 k-points): 2.2 min on 4 vCPUs (AMD EPYC 9R45).", "r²SCAN+rVV10+SOC single point with band energies (16 atoms, 24 k-points, with a search for the band edges over many further k-points): 53 s on 16 vCPUs (Intel Xeon 6975P-C).", "Together these used 4.4 vCPU-hours."]}}